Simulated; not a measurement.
{"formula": "KTl2OsCl8", "space_group": "P2/m", "property": "electric field gradients and quadrupole couplings", "method": {"name": "r²SCAN+rVV10", "program": "dft", "known_error": "These runs use the DFT code's usual PAW data, as the ground state did."}, "notes": ["The gradients are for atoms at rest. Vzz is the tensor's principal value of largest size. A coupling is the size of eQVzz/h, for the isotope's tabulated quadrupole moment Q (Stone, IAEA, INDC(NDS)-0833, 2021). A site's number counts its element's sites in the structure's order.", "Spin–orbit coupling is left out, which can move the gradients at and beside Tl and Os. In our tests it moved some heavy elements' by next to nothing, and Bi's in Bi₂Se₃ by over half.", "We haven't compared a gradient at Tl and Os with measurement, so the known error doesn't cover it.", "The gradients are those of the magnetic state, whose order, uneven filling of the orbitals or slight distortion can give a site a gradient or an asymmetry that the structure's symmetry forbids. Where it makes a site's atoms differ, the largest is given. An NQR line leaves out the hyperfine field of that order, which would split it.", "The gradient at Os depends on how its open d shell is filled, which spin–orbit coupling, left out here, can change. In our tests on four salts of Fe with nearly degenerate d orbitals, the splittings were mostly 1.6 to 3 times too large.", "The remaining notes are on the crystal's structure and ground state.", "The ground state's two gaps alone don't show whether spin–orbit coupling has inverted the bands.", "Without a U, the gap in r²SCAN+rVV10 of a compound with moments on an open d shell can be several times too narrow.", "The magnetic orders were compared without spin–orbit coupling, which is strong on Os, and can change which is lowest.", "r²SCAN+rVV10 can choose the wrong magnetic order, or give one to a crystal that really has none."], "caution": "Some of these results are doubtful; see the notes after them.", "structure": {"cell": {"a": 5.707, "b": 8.965, "c": 7.44, "beta": 114.78}, "sites": [["K", "1a", 0, 0, 0], ["Tl", "2k", 0, 0.2413, 0.5], ["Os", "1b", 0, 0.5, 0], ["Cl", "2m", 0.3165, 0, 0.7323], ["Cl", "2n", 0.2295, 0.5, 0.8106], ["Cl", "4o", 0.2647, 0.3157, 0.2051]], "relaxed_in": "r²SCAN+rVV10", "starting_structure": "a calculated one from the Alexandria database"}, "values": {"sites": {"K": {"Vzz_1e21_V_per_m2": -1.38, "asymmetry": 0.71, "isotope": "39K", "quadrupole_coupling_size_MHz": 2.01, "highest_NQR_line_MHz": 1.08}, "Tl": {"Vzz_1e21_V_per_m2": 15.8, "asymmetry": 0.68}, "Os": {"Vzz_1e21_V_per_m2": -17.1, "asymmetry": 0.02, "Vzz_axis": "towards a neighbouring Cl", "isotope": "189Os", "quadrupole_coupling_size_MHz": 355, "highest_NQR_line_MHz": 177}, "Cl1": {"Vzz_1e21_V_per_m2": 3.51, "asymmetry": 0.93, "isotope": "35Cl", "quadrupole_coupling_size_MHz": 6.93, "highest_NQR_line_MHz": 3.94}, "Cl2": {"Vzz_1e21_V_per_m2": 15.4, "asymmetry": 0.09, "isotope": "35Cl", "quadrupole_coupling_size_MHz": 30.4, "highest_NQR_line_MHz": 15.2}, "Cl3": {"Vzz_1e21_V_per_m2": 17.6, "asymmetry": 0.06, "isotope": "35Cl", "quadrupole_coupling_size_MHz": 34.7, "highest_NQR_line_MHz": 17.4}}}, "ground_state": {"method": "r²SCAN+rVV10", "program": "dft", "energy_above_hull_meV_per_atom": 91, "magnetic_order": "antiferromagnetic"}, "notes_on_the_results": {"notes": ["By Löwdin's projections in the DFT code, Os's d orbitals hold 6.27 electrons, and dxy + dx²−y² − (dxz + dyz)/2 − dz² is −0.19, with z along the axis of Vzz. These counts move charge from anions to cations, so they compare only between sites with like neighbours, and to about 0.03 electron. A positive imbalance makes Vzz more positive, but uneven p orbitals, which aren't counted, often outweigh it.", "Where the asymmetry is near 1, Vzz's sign and axis say little.", "The remaining notes are on the crystal's structure and ground state.", "The crystal's strongest bonds, judged by their lengths, formed layers before its relaxation, and now form a three-dimensional network."]}, "run_times": {"this_property": ["r²SCAN+rVV10 single point with electric field gradients (24 atoms, 75 k-points, spin-polarised): 39 s on 16 vCPUs (Intel Xeon).", "r²SCAN+rVV10 single point (24 atoms, 75 k-points, spin-polarised): 83 s on 16 vCPUs (Intel Xeon).", "Together these used 33 vCPU-minutes."]}}